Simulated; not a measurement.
{"formula": "USbS", "space_group": "P4/nmm", "property": "plasma frequency and Fermi velocity", "method": {"name": "r²SCAN", "program": "The DFT code and BoltzTraP2 26.3.1", "known_error": "In our tests on 28 metals, its plasma frequencies missed the measured ones by 13% in the median and were mostly too high, most of all in the magnets Fe and FeSn, at 1.7 and 2.6 times the measured."}, "notes": ["BoltzTraP2 interpolated the bands from 5808 irreducible k-points. The sums over the Fermi surface are at 300 K, without spin–orbit coupling. The plasma frequency is Drude's, unscreened. All electrons are taken to have one mean free path λ, which isn't calculated. Correlations that make electrons heavier are left out.", "In reality an actinide's 5f bands are much changed by spin–orbit coupling and by correlation, which are left out, so these figures are only a rough guide wherever those bands reach the Fermi level.", "These are the figures of the magnetic order that is given, and can change much with that order.", "The remaining notes are on the crystal's structure and ground state.", "A partly filled 5f shell has several states in r²SCAN, and a calculation can end in one that is up to 0.1 eV per atom above the lowest, with another gap and another ranking of the magnetic orders. In our tests, r²SCAN's volumes for metals with moments on uranium ran from 4% too small to 7% too large.", "DFT can miss strong correlation in the 5f bands of uranium, so the real states at the Fermi level may be quite different.", "r²SCAN can give a metal moments that are too large, or that the real one lacks, and can choose the wrong order."], "caution": "The crystal's structure or ground state is in some doubt; see the notes after the results.", "structure": {"origin_choice": 2, "cell": {"a": 4.13, "c": 8.695}, "sites": [["U", "2c", 0.25, 0.25, 0.3016], ["Sb", "2a", 0.75, 0.25, 0], ["S", "2c", 0.25, 0.25, 0.6278]], "relaxed_in": "r²SCAN", "starting_structure": "a calculated one from the Materials Project"}, "values": {"plasma_frequency_eV": 4.17, "rms_fermi_velocity_1e5_m_per_s": 5.61, "resistivity_times_mean_free_path_1e-16_ohm_m2": 25.5, "lowest_plasma_frequency_eV": 0.62, "highest_plasma_frequency_eV": 5.09, "resistivity_times_mean_free_path_along_best_axis_1e-16_ohm_m2": 17.6, "resistivity_times_mean_free_path_along_worst_axis_1e-16_ohm_m2": 235, "spin_polarisation_of_current_percent": -64}, "ground_state": {"method": "r²SCAN", "program": "dft", "energy_above_hull_meV_per_atom": 0, "magnetic_order": "ferromagnetic", "kind_of_order_is_decided_in_this_method": false}, "notes_on_the_results": {"notes": ["The plasma frequency is 5.09 eV in the ab plane and 0.62 along c, with a root mean square of 4.17.", "The resistivity times λ is 17.6 × 10⁻¹⁶ Ω m² in the ab plane and 235 along c, with a harmonic mean of 25.5.", "The mean plasma frequency is 1.78 eV for the majority spin and 3.78 eV for the minority spin, which add in squares. In these sums the two spins have 0.46 and 0.07 states per eV and atom, with root-mean-square velocities of 2.55 and 14.3 × 10⁵ m/s. With one relaxation time, the current's spin polarisation is 64%, in favour of the minority spin.", "The remaining notes are on the crystal's structure and ground state.", "The ground state's moments on uranium are the spins alone, without the orbital moments that spin–orbit coupling brings. The real moments on uranium, and their order, may be quite different, and in many such metals they vanish.", "The magnetic order is undecided, since the lowest states are too close to rank with confidence."]}, "run_times": {"this_property": ["r²SCAN single point with band energies (6 atoms, 576 k-points, bands at 60 k-points, spin-polarised): 46 s on 4 vCPUs (AMD EPYC).", "r²SCAN single point with band energies, 17 runs (6 atoms, 576 k-points, spin-polarised): from 23 s (bands at 147 k-points) to 71 s (bands at 725 k-points) on 16 vCPUs, summing to 12 min.", "BoltzTraP2, band interpolation and Boltzmann transport, 5 runs (6 atoms): from 19 s (10 bands, 60 irreducible k-points) to 49 s (11 bands, 2,176 irreducible k-points) on 4 vCPUs (Intel Xeon), summing to 2.4 min.", "BoltzTraP2, band interpolation and Boltzmann transport (6 atoms, 11 bands, 5,808 irreducible k-points): 2.9 min on 32 vCPUs (Intel Xeon).", "Together these used 4.9 vCPU-hours."]}}